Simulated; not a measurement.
{"material": "amorphous SiO₂/largely crystalline HfO₂ with an oxide layer of 50% Ba and 50% La, at 3.6×10¹⁴ cations/cm²", "family": "thinner and thicker dipole layers between amorphous silica and largely crystalline hafnia", "design": {"dopant": "La", "codopant": "Ba", "share": 50, "cations": 4}, "added_cations_1e14_per_cm2": {"Ba": 1.81, "La": 1.81}, "method": "Learned potentials made this structure. NEP89 quenched the two films, and PET-MAD relaxed them, and then, with every mass set to 25 u, melted the middle of the stack at 5000 K, held it at 3200 K for 4.5 ps, cooled it to 1400 K in 9 ps and then to 100 K, and relaxed it. r²SCAN at 500 eV (PAW, Γ point, dipole correction) then relaxed it for up to 12 steps, towards 0.12 eV/Å. Atoms tagged 0 stayed where the potentials put them, and those tagged 2 moved as one body. The undoped stacks' and crystalline oxides' values were calculated beforehand in the DFT code, with the same PAW files. A threshold shift is the vacuum step of a blank, which is the same stack with a layer of HfO₂, less this stack's. The blank's layer has as many cations as this one. What HSE06 adds to the blank is taken from a blank with eight. No cell was tested for whether bonds still join the silica to the hafnia.", "check_against_measurements": "At this dose the method failed its check. With La, Al and Y, mean shifts from the blank were 0.165 V off, where predicting no shift gives 0.166, though the three came out in the measured order. From the stack with no layer, which wasn't the check's zero, they were 0.05 V off. The measured values were interpolated or scaled from other doses, and the other elements and quantities are unchecked at this one. No measured shift was compared for Ba. Measured with La alone, in other stacks: −55 mV for each 10¹⁴/cm² (Suarez-Segovia et al., IEEE Electron Device Letters), and −0.35 V from a cap of unknown dose (Sato et al., VLSI Symposium 2008).", "limits": "There is no silicon channel, gate metal or fixed charge, and the layer was put at the interface by hand. The potentials have no explicit long-range electrostatics. PET-MAD's energies favour large dipoles more than r²SCAN's do, so it probably exaggerates differences between layers. The slab's free faces can set its gap. The melt's height is fixed by an assumed volume for each oxide, which the added thickness mostly repeats.", "note": "This is one small glass. Its step scatters from glass to glass by 0.6 to 1.2 V, depending on the layer, so only the mean of many is a prediction. A state's shares are as the DFT code divides it among the atoms, and another division would give other shares.", "zero_of_the_shifts": "The blank only adds HfO₂ to HfO₂, which should shift nothing, yet its vacuum step lies 0.21 ± 0.05 V from that of the stack with no layer, for an unknown cause. So the zero of these shifts is unsure by about that much, and those from the blank were mostly more negative than the measured ones.", "threshold_shift_of_all_cells_V": {"mean": -0.642, "standard_error": 0.069, "cells": 128, "mean_from_the_stack_with_no_layer": -0.429}, "r2SCAN": {"vacuum_step_hafnia_less_silica_eV": -1.621, "slab_gap_eV": 4.198, "highest_filled_state_shares": {"O": 0.94, "Si": 0.0, "Hf": 0.05, "La": 0.01, "Ba": 0.0}, "lowest_empty_state_shares": {"O": 0.4, "Si": 0.0, "Hf": 0.53, "La": 0.06, "Ba": 0.0}, "threshold_shift_V": -0.265, "largest_force_left_eV_per_angstrom": 0.315, "dopants": {"Ba": {"effective_coordination_number": 5.43, "oxygen_bond_angstrom": 2.71, "share_of_its_oxygens_on_Si": 0.55, "share_of_its_oxygens_on_Hf": 0.64}, "La": {"effective_coordination_number": 3.99, "oxygen_bond_angstrom": 2.336, "share_of_its_oxygens_on_Si": 0.44, "share_of_its_oxygens_on_Hf": 0.89}}, "Si_O_Si_bridges": 43, "oxygens_on_one_Si": 11, "O_O_bonds": 0}, "structure_from_the_learned_potentials": {"cell_angstrom": [10.5, 10.5, 29.0], "elements": "O O Si O Si Si Si O O O O Si O O O O O O O Si O Si O Si O Si Si O O Si O Si O O O O O Si O O Si O Si Si O O Si O O O O Si Si O O O Si O Si O O O O O O O O Si O Si Si O Hf O O Hf O Hf O O Hf O Hf O O O O O Hf Hf O O Hf O O O O Hf O O Hf O O O O O O O Hf Hf O O O O Hf O Hf O Hf Hf O O Hf Hf Hf O O Hf O O Hf O Hf O O O O Hf O Hf O O O O O La O Ba O O O La Ba", "tags": "011100011011011010010101011011011011110001000101111110110001100010011101221111111222212112211211212112111122122121222221122211212222211122112121111111111", "positions_angstrom": [[1.367, 3.552, 9.368], [2.048, 3.256, 12.137], [7.068, 4.618, 9.813], [2.119, 5.4, 10.764], [2.68, 0.043, 7.573], [1.785, 3.06, 7.871], [7.221, 2.867, 6.256], [4.846, 7.72, 13.431], [0.372, 7.291, 11.398], [1.906, 1.447, 7.804], [6.909, 9.634, 12.096], [3.9, 7.159, 12.286], [5.672, 4.278, 8.96], [2.713, 7.779, 15.727], [6.059, 4.948, 13.873], [3.459, 10.0, 8.919], [3.475, 0.965, 12.349], [0.466, 3.497, 6.946], [2.461, 7.602, 8.898], [2.072, 0.395, 12.98], [6.526, 1.433, 5.855], [0.144, 3.541, 16.165], [8.234, 2.994, 7.609], [6.989, 0.074, 10.746], [9.153, 5.465, 6.879], [5.55, 4.681, 12.398], [0.639, 3.164, 12.99], [6.089, 9.77, 7.089], [1.072, 1.565, 13.524], [8.163, 9.206, 13.054], [8.081, 5.749, 9.197], [0.29, 8.927, 11.251], [10.01, 2.863, 11.848], [5.876, 3.805, 6.469], [2.376, 9.848, 14.194], [0.523, 5.012, 12.856], [6.663, 5.182, 11.299], [2.336, 3.787, 10.641], [10.291, 7.312, 8.192], [7.688, 7.738, 7.667], [4.943, 3.433, 7.78], [8.546, 10.103, 14.412], [8.811, 6.591, 8.0], [9.366, 3.856, 6.726], [3.839, 0.305, 6.425], [3.866, 8.196, 11.034], [5.399, 0.698, 6.821], [3.651, 2.832, 10.316], [7.793, 2.647, 13.027], [5.095, 3.098, 12.369], [2.395, 6.968, 12.88], [1.328, 6.119, 11.992], [8.468, 2.473, 11.563], [5.242, 8.067, 8.879], [7.927, 3.347, 10.304], [9.535, 8.703, 17.604], [3.756, 8.474, 9.45], [8.5, 3.417, 5.337], [6.584, 8.789, 8.256], [5.611, 0.977, 10.776], [7.946, 7.84, 13.887], [1.533, 9.385, 7.276], [3.312, 3.668, 7.57], [7.314, 9.8, 9.305], [9.39, 9.203, 11.993], [0.505, 9.265, 9.669], [5.182, 1.82, 8.012], [1.604, 8.84, 15.234], [8.302, 0.98, 10.98], [4.443, 1.914, 11.443], [1.046, 8.33, 8.455], [1.381, 9.918, 11.891], [8.492, 9.721, 22.129], [4.994, 0.656, 23.656], [6.375, 1.843, 16.133], [2.099, 0.807, 17.193], [8.562, 9.176, 20.034], [8.435, 5.423, 17.945], [6.662, 4.267, 17.898], [5.024, 9.703, 20.109], [1.556, 5.537, 18.368], [10.24, 5.589, 21.847], [1.488, 4.47, 22.133], [3.242, 0.333, 21.844], [3.24, 5.58, 21.838], [1.092, 9.809, 16.416], [10.242, 0.338, 21.836], [8.074, 1.578, 19.136], [4.629, 7.869, 15.352], [6.742, 7.056, 23.229], [1.49, 0.655, 23.657], [1.545, 4.275, 19.918], [3.412, 3.075, 19.522], [1.487, 3.097, 23.607], [8.464, 4.189, 19.86], [9.198, 3.76, 16.898], [4.987, 3.098, 23.611], [5.297, 0.472, 17.113], [3.24, 3.054, 21.651], [5.268, 9.634, 15.651], [6.763, 2.938, 19.489], [8.489, 5.908, 23.663], [1.335, 9.565, 19.965], [8.587, 6.443, 16.201], [4.698, 7.391, 19.256], [0.512, 2.076, 16.748], [10.24, 8.311, 21.65], [6.741, 8.31, 21.646], [6.663, 8.616, 19.455], [10.242, 7.059, 23.235], [4.991, 5.907, 23.652], [7.121, 6.736, 18.759], [10.242, 3.062, 21.649], [6.653, 9.73, 17.892], [3.242, 7.053, 23.226], [3.241, 8.306, 21.642], [10.243, 1.805, 23.231], [6.743, 0.337, 21.839], [6.742, 1.803, 23.234], [5.257, 5.73, 18.388], [3.447, 4.617, 18.11], [8.492, 0.655, 23.657], [1.491, 9.72, 22.128], [3.242, 1.803, 23.235], [10.301, 8.292, 19.352], [5.07, 4.343, 20.059], [8.491, 8.35, 23.602], [3.257, 8.805, 19.492], [4.99, 8.348, 23.6], [8.493, 3.097, 23.604], [4.991, 4.465, 22.132], [6.742, 5.584, 21.841], [8.492, 4.472, 22.134], [5.131, 6.311, 16.499], [4.996, 1.973, 18.865], [10.124, 6.231, 18.815], [1.493, 8.349, 23.601], [4.992, 9.719, 22.128], [2.018, 1.744, 18.995], [9.058, 8.306, 15.723], [1.493, 5.908, 23.658], [3.596, 1.573, 16.302], [6.736, 3.058, 21.653], [1.14, 4.727, 16.579], [10.348, 3.423, 14.547], [8.273, 1.781, 15.089], [0.247, 8.062, 14.767], [8.527, 5.461, 13.522], [4.321, 5.627, 11.952], [1.921, 7.404, 18.765], [3.507, 9.978, 17.919], [10.101, 2.32, 19.392], [4.604, 3.74, 15.51]]}, "structure_after_r2SCAN": {"cell_angstrom": [10.5, 10.5, 29.0], "elements": "O O Si O Si Si Si O O O O Si O O O O O O O Si O Si O Si O Si Si O O Si O Si O O O O O Si O O Si O Si Si O O Si O O O O Si Si O O O Si O Si O O O O O O O O Si O Si Si O Hf O O Hf O Hf O O Hf O Hf O O O O O Hf Hf O O Hf O O O O Hf O O Hf O O O O O O O Hf Hf O O O O Hf O Hf O Hf Hf O O Hf Hf Hf O O Hf O O Hf O Hf O O O O Hf O Hf O O O O O La O Ba O O O La Ba", "tags": "011100011011011010010101011011011011110001000101111110110001100010011101221111111222212112211211212112111122122121222221122211212222211122112121111111111", "positions_angstrom": [[1.367, 3.552, 9.368], [2.141, 3.366, 12.144], [7.087, 4.614, 9.782], [2.232, 5.469, 10.727], [2.68, 0.043, 7.573], [1.785, 3.06, 7.871], [7.221, 2.867, 6.256], [4.797, 7.881, 13.452], [0.414, 7.369, 11.436], [1.906, 1.447, 7.804], [6.872, 9.877, 12.036], [3.948, 7.137, 12.334], [5.672, 4.278, 8.96], [2.461, 8.127, 15.955], [6.356, 4.778, 13.929], [3.459, 10.0, 8.919], [3.569, 0.958, 12.212], [0.466, 3.497, 6.946], [2.461, 7.602, 8.898], [2.196, 0.441, 12.917], [6.526, 1.433, 5.855], [-0.044, 3.929, 16.004], [8.234, 2.994, 7.609], [7.014, 0.21, 10.642], [9.153, 5.465, 6.879], [5.754, 4.614, 12.458], [0.693, 3.168, 12.917], [6.089, 9.77, 7.089], [1.251, 1.618, 13.505], [8.146, 9.567, 12.994], [8.081, 5.749, 9.197], [0.297, 8.997, 11.259], [10.189, 2.724, 11.713], [5.876, 3.805, 6.469], [2.575, 9.844, 14.119], [0.458, 5.034, 12.67], [6.717, 5.167, 11.275], [2.371, 3.845, 10.615], [10.291, 7.312, 8.192], [7.688, 7.738, 7.667], [4.943, 3.433, 7.78], [8.512, 10.612, 14.243], [8.811, 6.591, 8.0], [9.366, 3.856, 6.726], [3.839, 0.305, 6.425], [3.864, 8.102, 11.025], [5.399, 0.698, 6.821], [3.691, 2.918, 10.279], [7.872, 2.91, 12.735], [5.16, 3.089, 12.366], [2.441, 6.879, 12.92], [1.36, 6.147, 11.937], [8.626, 2.547, 11.375], [5.242, 8.067, 8.879], [8.071, 3.402, 10.129], [9.557, 9.367, 17.503], [3.756, 8.474, 9.45], [8.5, 3.417, 5.337], [6.584, 8.789, 8.256], [5.67, 1.136, 10.61], [7.874, 8.281, 13.916], [1.533, 9.385, 7.276], [3.312, 3.668, 7.57], [7.314, 9.8, 9.305], [9.374, 9.324, 11.943], [0.505, 9.265, 9.669], [5.182, 1.82, 8.012], [1.487, 9.176, 15.202], [8.371, 1.051, 10.829], [4.504, 1.984, 11.368], [1.046, 8.33, 8.455], [1.42, 9.958, 11.894], [8.408, 10.382, 21.922], [4.91, 1.318, 23.449], [6.006, 2.502, 16.001], [1.891, 1.354, 17.083], [8.474, 9.81, 19.847], [8.342, 5.984, 17.746], [6.551, 4.893, 17.698], [4.934, 10.35, 19.889], [1.464, 6.142, 18.112], [10.155, 6.25, 21.64], [1.403, 5.131, 21.926], [3.158, 0.994, 21.637], [3.156, 6.242, 21.631], [0.938, 10.429, 16.054], [10.158, 1.0, 21.629], [7.928, 2.188, 18.915], [4.319, 8.554, 15.213], [6.658, 7.718, 23.022], [1.406, 1.316, 23.45], [1.469, 4.932, 19.688], [3.304, 3.715, 19.302], [1.403, 3.759, 23.4], [8.388, 4.777, 19.641], [8.931, 4.372, 16.388], [4.902, 3.76, 23.404], [5.09, 1.064, 16.975], [3.155, 3.716, 21.444], [5.092, 10.289, 15.452], [6.655, 3.576, 19.28], [8.405, 6.57, 23.456], [1.236, 10.213, 19.754], [8.532, 7.109, 16.128], [4.641, 8.024, 19.07], [0.19, 2.57, 16.869], [10.156, 8.973, 21.443], [6.656, 8.971, 21.439], [6.592, 9.245, 19.233], [10.157, 7.72, 23.028], [4.907, 6.569, 23.445], [7.058, 7.347, 18.548], [10.158, 3.724, 21.442], [6.542, 10.343, 17.656], [3.158, 7.715, 23.019], [3.157, 8.968, 21.435], [10.158, 2.467, 23.024], [6.658, 0.999, 21.632], [6.658, 2.465, 23.027], [5.178, 6.379, 18.152], [3.362, 5.246, 17.858], [8.408, 1.317, 23.45], [1.407, 10.382, 21.921], [3.157, 2.465, 23.028], [10.244, 8.84, 19.225], [4.962, 4.998, 19.851], [8.406, 9.012, 23.395], [3.174, 9.392, 19.322], [4.906, 9.01, 23.393], [8.409, 3.758, 23.397], [4.906, 5.127, 21.925], [6.658, 6.246, 21.634], [8.407, 5.134, 21.927], [5.015, 7.036, 16.301], [4.883, 2.6, 18.694], [10.043, 6.801, 18.582], [1.409, 9.01, 23.394], [4.908, 10.381, 21.921], [1.94, 2.333, 18.882], [9.013, 8.95, 15.636], [1.409, 6.569, 23.451], [3.303, 2.204, 16.183], [6.652, 3.72, 21.446], [0.964, 5.121, 16.4], [10.419, 3.496, 14.423], [7.848, 2.388, 14.898], [0.159, 8.437, 14.652], [8.651, 5.933, 13.634], [4.474, 5.602, 12.24], [1.81, 7.944, 18.792], [3.322, 10.52, 17.692], [10.0, 2.75, 19.319], [4.178, 4.427, 15.29]]}, "run_times": ["melt and quench of 2 cells with the learned potential PET-MAD, 64 runs (153 atoms): 1,863 to 4,908 s each on 4 vCPUs (AMD EPYC, Intel Xeon).", "r²SCAN relaxation, 128 runs (153 atoms): 119 to 816 s each on 16 vCPUs (AMD EPYC, Intel Xeon).", "HSE06 single point, 4 runs (153 atoms): 329 to 444 s each on 16 vCPUs (AMD EPYC)."]}